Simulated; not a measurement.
{"formula": "CdGeP2", "space_group": "I-42d", "property": "second-order optical susceptibility", "method": {"name": "r²SCAN perturbation theory to third order, for the electrons at low frequency with the ions held", "program": "The DFT code, with our own scripts for the figures over directions", "known_error": "The error of these figures isn't known, since our tests against measurement counted no such run."}, "notes": ["The response has local fields but no excitons, and keeps r²SCAN's own gap, which is about 1.2 eV on its k-mesh, though a mesh can miss the band edges.", "The remaining notes are on the crystal's structure and ground state.", "The gap in r²SCAN is typically 20 to 30% too narrow, by our tests."], "caution": "Some of these results are doubtful; see the notes after them.", "values": {"powder_d_pm_per_V": null, "largest_d_with_pump_and_harmonic_polarised_alike_pm_per_V": null}, "structure": {"cell": {"a": 5.76, "c": 10.828}, "sites": [["Cd", "4a", 0, 0, 0], ["Ge", "4b", 0, 0, 0.5], ["P", "8d", 0.2834, 0.25, 0.125]], "relaxed_in": "r²SCAN", "starting_structure": "a measured one from the Crystallography Open Database"}, "ground_state": {"method": "r²SCAN", "program": "dft", "energy_above_hull_meV_per_atom": 0, "magnetic_order": "none"}, "notes_on_the_results": {"notes": ["This run failed a check, so its figures are only in these notes, as calculated, and aren't given as values. The program's own bound on the numerical error of its third-order response, in r²SCAN, stayed over a quarter of the largest entry on the meshes that were tried.", "d = χ⁽²⁾/2 in pm/V, with x, y and z along a, b and c: d₁₄ = +129, and symmetry gives the rest.", "Kurtz and Perry's root mean square over orientations, as for a powder, is 109 pm/V. With the pump and its harmonic polarised alike, d reaches 149 pm/V, at θ = 55° from z and φ = 45° from x.", "The electrons' refractive index at low frequency is 3.293 for light polarised across c and 3.307 along it. Miller's ratio, the powder's d over the cube of the mean susceptibility of 9.87, is 0.113 pm/V.", "The k-points, the basis and the real-space grids leave an error of up to about 58% of the largest entry of χ⁽²⁾. That is the program's own bound, whose part from the k-points was 2 to 25 times the true error in our tests."]}, "run_times": {"this_property": ["r²SCAN DFPT Raman tensors and χ⁽²⁾ with their ground state, 2 runs (8 atoms, 8×8×8 k-mesh for the field's response in a reduced basis): 7.7 min (6×6×6 k-mesh) and 16 min (4×4×4 k-mesh) on 16 vCPUs (AMD EPYC)."]}}